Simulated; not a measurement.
{"formula": "C13H11N3O2Os", "space_group": "P-1", "property": "electric field gradients and quadrupole couplings", "method": {"name": "r²SCAN+rVV10", "program": "dft", "known_error": "These runs use's own PAW data, which differ from the ground state's."}, "notes": ["The gradients are for atoms at rest. Vzz is the tensor's principal value of largest size. A coupling is the size of eQVzz/h, for the isotope's tabulated quadrupole moment Q (Stone, IAEA, INDC(NDS)-0833, 2021). A site's number counts its element's sites in the structure's order.", "Spin–orbit coupling is left out, which can move the gradients at and beside Os. In our tests it moved some heavy elements' by next to nothing, and Bi's in Bi₂Se₃ by over half.", "We haven't compared a gradient at Os with measurement, so the known error doesn't cover it.", "Our tests had no ²H, and no ¹⁴N in a molecule. Where water or a CH₃, NH₃ or NH₄ group turns, a measured coupling is an average, and can be far smaller.", "The remaining notes are on the crystal's structure and ground state.", "In a crystal of molecules, the gap in r²SCAN+rVV10 was typically 35 to 45% narrower than by G₀W₀ in our tests."], "caution": "Some of these results are doubtful; see the notes after them.", "values": {"sites": {"Os": {"Vzz_1e21_V_per_m2": 10.5, "asymmetry": 0.39, "Vzz_axis": "at 86° to its shortest bond (to C)", "isotope": "189Os", "quadrupole_coupling_size_MHz": 217, "highest_NQR_line_MHz": 111}, "C1": {"Vzz_1e21_V_per_m2": -6.27, "asymmetry": 0.22}, "C2": {"Vzz_1e21_V_per_m2": 2.67, "asymmetry": 0.37}, "C3": {"Vzz_1e21_V_per_m2": 2.38, "asymmetry": 0.96}, "C4": {"Vzz_1e21_V_per_m2": 4.06, "asymmetry": 0.07}, "C5": {"Vzz_1e21_V_per_m2": -6.2, "asymmetry": 0.23}, "C6": {"Vzz_1e21_V_per_m2": 2.7, "asymmetry": 0.09}, "C7": {"Vzz_1e21_V_per_m2": -3.03, "asymmetry": 0.92}, "C8": {"Vzz_1e21_V_per_m2": 2.35, "asymmetry": 0.97}, "C9": {"Vzz_1e21_V_per_m2": 2.8, "asymmetry": 0.34}, "C10": {"Vzz_1e21_V_per_m2": -2.93, "asymmetry": 0.91}, "C11": {"Vzz_1e21_V_per_m2": 3.87, "asymmetry": 0.13}, "C12": {"Vzz_1e21_V_per_m2": 0.35, "asymmetry": 0.45}, "C13": {"Vzz_1e21_V_per_m2": 2.64, "asymmetry": 0.12}, "O1": {"Vzz_1e21_V_per_m2": -1.56, "asymmetry": 0.4, "isotope": "17O", "quadrupole_coupling_size_MHz": 0.967, "highest_NQR_line_MHz": 0.282}, "O2": {"Vzz_1e21_V_per_m2": -1.76, "asymmetry": 0.49, "isotope": "17O", "quadrupole_coupling_size_MHz": 1.09, "highest_NQR_line_MHz": 0.314}, "N1": {"Vzz_1e21_V_per_m2": -8.44, "asymmetry": 0.6, "isotope": "14N", "quadrupole_coupling_size_MHz": 4.17, "highest_NQR_line_MHz": 3.76}, "N2": {"Vzz_1e21_V_per_m2": -4.18, "asymmetry": 0.57, "isotope": "14N", "quadrupole_coupling_size_MHz": 2.06, "highest_NQR_line_MHz": 1.84}, "N3": {"Vzz_1e21_V_per_m2": -4.2, "asymmetry": 0.57, "isotope": "14N", "quadrupole_coupling_size_MHz": 2.08, "highest_NQR_line_MHz": 1.86}, "H1": {"Vzz_1e21_V_per_m2": 2.82, "asymmetry": 0.05, "isotope": "2H", "quadrupole_coupling_size_MHz": 0.195, "highest_NQR_line_MHz": 0.149}, "H2": {"Vzz_1e21_V_per_m2": 2.72, "asymmetry": 0.04, "isotope": "2H", "quadrupole_coupling_size_MHz": 0.188, "highest_NQR_line_MHz": 0.143}, "H3": {"Vzz_1e21_V_per_m2": 2.8, "asymmetry": 0.07, "isotope": "2H", "quadrupole_coupling_size_MHz": 0.194, "highest_NQR_line_MHz": 0.149}, "H4": {"Vzz_1e21_V_per_m2": 2.79, "asymmetry": 0.06, "isotope": "2H", "quadrupole_coupling_size_MHz": 0.193, "highest_NQR_line_MHz": 0.147}, "H5": {"Vzz_1e21_V_per_m2": 2.75, "asymmetry": 0.09, "isotope": "2H", "quadrupole_coupling_size_MHz": 0.19, "highest_NQR_line_MHz": 0.147}, "H6": {"Vzz_1e21_V_per_m2": 2.74, "asymmetry": 0.05, "isotope": "2H", "quadrupole_coupling_size_MHz": 0.189, "highest_NQR_line_MHz": 0.144}, "H7": {"Vzz_1e21_V_per_m2": 2.75, "asymmetry": 0.09, "isotope": "2H", "quadrupole_coupling_size_MHz": 0.19, "highest_NQR_line_MHz": 0.147}, "H8": {"Vzz_1e21_V_per_m2": 2.77, "asymmetry": 0.01, "isotope": "2H", "quadrupole_coupling_size_MHz": 0.191, "highest_NQR_line_MHz": 0.144}, "H9": {"Vzz_1e21_V_per_m2": 2.73, "asymmetry": 0.01, "isotope": "2H", "quadrupole_coupling_size_MHz": 0.189, "highest_NQR_line_MHz": 0.142}, "H10": {"Vzz_1e21_V_per_m2": 2.82, "asymmetry": 0.07, "isotope": "2H", "quadrupole_coupling_size_MHz": 0.195, "highest_NQR_line_MHz": 0.15}, "H11": {"Vzz_1e21_V_per_m2": 2.7, "asymmetry": 0.01, "isotope": "2H", "quadrupole_coupling_size_MHz": 0.187, "highest_NQR_line_MHz": 0.141}}}, "structure": {"cell": {"a": 7.921, "b": 9.068, "c": 9.683, "alpha": 115.24, "beta": 96.84, "gamma": 103.94}, "sites": [["Os", "2i", 0.1625, 0.3091, 0.1298], ["C", "2i", 0.087, 0.4707, 0.2795], ["C", "2i", 0.1257, 0.8931, 0.2578], ["C", "2i", 0.1325, 0.986, 0.1721], ["C", "2i", 0.1637, 0.9763, 0.4196], ["C", "2i", 0.1798, 0.437, 0.023], ["C", "2i", 0.2042, 0.1552, 0.4987], ["C", "2i", 0.2051, 0.24, 0.4106], ["C", "2i", 0.2139, 0.9578, 0.9349], ["C", "2i", 0.2732, 0.8405, 0.8167], ["C", "2i", 0.3824, 0.1794, 0.8946], ["C", "2i", 0.3867, 0.8955, 0.739], ["C", "2i", 0.4337, 0.4562, 0.2618], ["C", "2i", 0.443, 0.0702, 0.7788], ["O", "2i", 0.0502, 0.5773, 0.3781], ["O", "2i", 0.2027, 0.5199, 0.9585], ["N", "2i", 0.1057, 0.8957, 0.0117], ["N", "2i", 0.1691, 0.1597, 0.251], ["N", "2i", 0.2677, 0.1267, 0.97], ["H", "2i", 0.0991, 0.7557, 0.1922], ["H", "2i", 0.163, 0.9036, 0.484], ["H", "2i", 0.2316, 0.2271, 0.6257], ["H", "2i", 0.2329, 0.7083, 0.7947], ["H", "2i", 0.2341, 0.3782, 0.4671], ["H", "2i", 0.4342, 0.805, 0.6504], ["H", "2i", 0.4247, 0.3158, 0.9303], ["H", "2i", 0.4594, 0.5953, 0.3161], ["H", "2i", 0.4683, 0.4263, 0.3576], ["H", "2i", 0.4671, 0.8794, 0.278], ["H", "2i", 0.4716, 0.5727, 0.8116]], "relaxed_in": "r²SCAN+rVV10", "starting_structure": "a measured one from the Crystallography Open Database"}, "ground_state": {"method": "r²SCAN+rVV10", "program": "dft", "energy_above_hull_meV_per_atom": 217, "magnetic_order": "none"}, "notes_on_the_results": {"notes": ["By Löwdin's projections in the DFT code, Os's d orbitals hold 6.61 electrons, and dxy + dx²−y² − (dxz + dyz)/2 − dz² is −0.20, with z along the axis of Vzz. These counts move charge from anions to cations, so they compare only between sites with like neighbours, and to about 0.03 electron. A positive imbalance makes Vzz more positive, but uneven p orbitals, which aren't counted, often outweigh it.", "Where the asymmetry is near 1, Vzz's sign and axis say little."]}, "run_times": {"this_property": ["r²SCAN+rVV10 single point with electric field gradients (60 atoms, 80 k-points): 1.8 min on 4 vCPUs (Intel Xeon).", "r²SCAN+rVV10 single point (60 atoms, 80 k-points): 40 s on 16 vCPUs (AMD EPYC).", "Together these used 18 vCPU-minutes."]}}